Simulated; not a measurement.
{"material": "amorphous Sc₀.₇Mg₀.₃O₀.₈₂N₀.₃₅ on monolayer WS₂", "family": "amorphous insulators on monolayer channels", "design": {"channel": "WS2", "host": "Sc", "guest": "Mg", "share": 0.3, "nitrogen": 0.3}, "what": "one periodic stack of partly crystallised Sc₀.₇Mg₀.₃O₀.₈₂N₀.₃₅ and monolayer WS₂, with two interfaces", "formula": "Mg18Sc42W12H8N22O52S24", "method": "A stack is periodic, with one perfect trigonal prismatic sheet of 12 formula units between the two faces of a film of the insulator. The film was melted and quenched alone by the learned potential PET-MAD, with every mass set to 25 u, and four hydrogens on each face, which extra anions balance (two H₂O in an oxide). Restraints kept it within 21 Å, the anions apart, and each hydrogen on an anion near its face. That potential, with D3's dispersion, laid the sheet on the film and set the stack's height. Then r²SCAN+rVV10 relaxed its atoms for up to about eight steps at Γ, and r²SCAN at one other k-point lined up the sheet and the film's middle by the potentials at their atoms. The insulator's edges are medians over 6 cells of the glass alone, which PET-MAD quenched and r²SCAN relaxed. They are from PBE0 with 1/ε∞ of exact exchange, in one snapshot of PET-MAD's zero-point and 300 K vibrations. The sheet is cut from the 2H crystal, as r²SCAN+rVV10 relaxes that. Its edges are the free sheet's in HSE06, each moved as spin–orbit coupling moves r²SCAN's. The code is our DFT code, but for the crystal, the spin–orbit shifts and the glass's ε∞, which are VASP's.", "check_against_measurements": {"summary": "This method failed its check, against 20 barriers for holes by photoemission on MoS₂ and WS₂ of one or more layers. A change of insulator was 1.31 eV off (root mean square), where 0.5 was allowed and predicting no change gives 1.28. The values were 1.0 eV off, and the worst, one each of TiO₂ and ZnO, 2.5 eV. Three changes of channel on silica were 0.95 eV off, against 0.57. Six conduction edges by internal photoemission were from 0.4 eV too low to 1.4 eV too high. These figures are from before hydrogen was tethered to the anions in the melt. The channel's gap, which the barrier for electrons subtracts, is unchecked, as are the density, the permittivity and the bonds.", "properties": {}}, "caveats": ["The barriers rest on the dipoles of the film's faces, which the potential and the assumed amount of hydrogen set, and the standard errors leave that out. The potential feels no long-range field, and nothing keeps a film unpolarised. So a stack's barriers are for the film's middle, between faces whose own can differ by 2 eV. An insulator that is grown on a sheet may meet it quite differently, and its screening of the sheet's gap isn't included.", "A stack has a gap if r²SCAN gives it over 0.3 eV at its one k-point. The others are averaged in, and the mean is unsound if they are the majority.", "By our own rule, a cell is partly crystallised if its cations' strongest Bragg peak is over half a perfect crystal's. Glassy ones have 0.15 to 0.4 of it, and some lie between.", "The hybrid's gaps of these glasses can miss those of real films by about 2 eV either way. Silica's is 9.9 eV against a measured 8.9 (Afanas'ev and Stesmans, 2000).", "The quick quench leaves defects in some films, such as molecules of water, or silicon with under four anions."], "this_stack": {"electron_barrier_ev": 2.267, "hole_barrier_ev": -0.168, "r2scan_gap_at_one_k_point_ev": 1.156}, "mean_of_all_stacks": {"electron_barrier_ev": 2.375, "hole_barrier_ev": -0.275, "percent_with_a_gap": 100.0}, "partly_crystallised": true, "strongest_bragg_peak_of_the_cations": 0.522, "closest_pair_across_without_hydrogen": {"atoms": "S–O", "angstrom": 2.54}, "hydrogens_on_no_anion": 0, "oxygens_with_two_or_more_hydrogens": 0, "quench_ps": 14.7, "structure_from_learned_potential": {"lattice_angstrom": [[10.97, 0.0, 0.0], [-5.485, 9.5, 0.0], [0.0, 0.0, 23.777]], "sites_fractional": [["W", 0.1448, 0.6573, 0.0644], ["S", 0.8104, 0.3248, 0.9985], ["S", 0.8156, 0.3266, 0.1309], ["W", 0.313, 0.9938, 0.0674], ["S", 0.9789, 0.6591, 0.9993], ["S", 0.9789, 0.6577, 0.1306], ["W", 0.144, 0.1584, 0.0656], ["S", 0.8126, 0.8238, 0.9988], ["S", 0.8114, 0.827, 0.1311], ["W", 0.3128, 0.4929, 0.0637], ["S", 0.9794, 0.1574, 0.9979], ["S", 0.9733, 0.1544, 0.1281], ["W", 0.4808, 0.826, 0.0657], ["S", 0.1458, 0.4918, 0.9977], ["S", 0.1448, 0.4897, 0.1277], ["W", 0.4807, 0.3266, 0.0658], ["S", 0.1441, 0.992, 0.0027], ["S", 0.1442, 0.9929, 0.1323], ["W", 0.6458, 0.6598, 0.0655], ["S", 0.3132, 0.324, 0.9991], ["S", 0.3121, 0.3272, 0.1299], ["W", 0.8097, 0.9899, 0.0633], ["S", 0.4796, 0.6598, 0.9989], ["S", 0.4774, 0.6583, 0.1309], ["W", 0.6453, 0.1592, 0.0659], ["S", 0.3142, 0.8273, 0.0022], ["S", 0.3117, 0.8232, 0.1314], ["W", 0.8125, 0.4924, 0.0651], ["S", 0.478, 0.1588, 0.0013], ["S", 0.4804, 0.1613, 0.1327], ["W", 0.9775, 0.8243, 0.0662], ["S", 0.6465, 0.4944, 0.9998], ["S", 0.6468, 0.4937, 0.1314], ["W", 0.978, 0.3239, 0.0633], ["S", 0.6433, 0.9927, 0.9985], ["S", 0.6471, 0.9931, 0.1311], ["O", 0.4416, 0.0888, 0.4997], ["O", 0.5939, 0.8529, 0.2821], ["O", 0.7141, 0.8504, 0.7816], ["O", 0.7373, 0.8347, 0.3816], ["Mg", 0.5795, 0.2085, 0.5582], ["O", 0.2116, 0.258, 0.6762], ["O", 0.8337, 0.9743, 0.5691], ["Sc", 0.1865, 0.1911, 0.7728], ["N", 0.6019, 0.8154, 0.4899], ["O", 0.0575, 0.1049, 0.842], ["Mg", 0.9333, 0.2535, 0.6906], ["N", 0.9217, 0.187, 0.4437], ["O", 0.7431, 0.3536, 0.4222], ["Mg", 0.7816, 0.0263, 0.4947], ["O", 0.1715, 0.677, 0.8884], ["Sc", 0.8366, 0.6522, 0.6399], ["O", 0.9628, 0.4818, 0.3439], ["N", 0.0659, 0.914, 0.6348], ["O", 0.5708, 0.4422, 0.3337], ["O", 0.2743, 0.9821, 0.9096], ["Sc", 0.6269, 0.8434, 0.6997], ["N", 0.0068, 0.5518, 0.4853], ["O", 0.3591, 0.8183, 0.4476], ["Sc", 0.6434, 0.0672, 0.2917], ["O", 0.0739, 0.2935, 0.2169], ["Sc", 0.1923, 0.0967, 0.3651], ["Sc", 0.8359, 0.0569, 0.3737], ["Sc", 0.1373, 0.9823, 0.8525], ["N", 0.4169, 0.1481, 0.3793], ["Sc", 0.5269, 0.6323, 0.7954], ["Mg", 0.8972, 0.0539, 0.7885], ["Sc", 0.766, 0.4726, 0.3504], ["Sc", 0.5764, 0.1578, 0.429], ["Mg", 0.3353, 0.7495, 0.763], ["O", 0.1708, 0.4649, 0.4262], ["Mg", 0.6729, 0.215, 0.8729], ["O", 0.5805, 0.2722, 0.7613], ["O", 0.6096, 0.3471, 0.8863], ["Sc", 0.9561, 0.3916, 0.4215], ["Sc", 0.1325, 0.2874, 0.4781], ["Mg", 0.6592, 0.6785, 0.4442], ["Mg", 0.7652, 0.5426, 0.8748], ["O", 0.4811, 0.6014, 0.3887], ["Sc", 0.4927, 0.3447, 0.8227], ["O", 0.7477, 0.7727, 0.6623], ["Sc", 0.5487, 0.2668, 0.6735], ["N", 0.5646, 0.4687, 0.4796], ["O", 0.879, 0.4732, 0.8333], ["O", 0.3474, 0.0672, 0.6922], ["Sc", 0.3228, 0.6089, 0.6046], ["N", 0.1951, 0.4585, 0.5436], ["Sc", 0.9971, 0.3777, 0.2718], ["N", 0.1593, 0.1528, 0.5495], ["O", 0.6638, 0.0886, 0.531], ["Sc", 0.7657, 0.5027, 0.4857], ["Sc", 0.1312, 0.8792, 0.7148], ["Mg", 0.034, 0.7517, 0.4623], ["O", 0.2327, 0.8596, 0.7941], ["Mg", 0.2841, 0.5283, 0.3553], ["Mg", 0.4386, 0.9472, 0.6646], ["Mg", 0.1267, 0.3026, 0.6027], ["Mg", 0.0319, 0.1516, 0.2765], ["O", 0.7567, 0.382, 0.5512], ["N", 0.9513, 0.6779, 0.7316], ["O", 0.6889, 0.2897, 0.2954], ["N", 0.8081, 0.1534, 0.8368], ["N", 0.2648, 0.1914, 0.2773], ["O", 0.8122, 0.0479, 0.691], ["Mg", 0.1526, 0.7854, 0.5943], ["O", 0.3551, 0.4156, 0.7898], ["Sc", 0.2164, 0.6115, 0.4853], ["O", 0.557, 0.8684, 0.6219], ["O", 0.3025, 0.755, 0.5608], ["Sc", 0.7678, 0.4769, 0.7535], ["N", 0.8192, 0.6814, 0.2873], ["Sc", 0.9548, 0.4392, 0.5635], ["O", 0.9895, 0.0245, 0.3373], ["O", 0.1363, 0.8766, 0.5258], ["Mg", 0.9237, 0.9562, 0.6738], ["Sc", 0.4834, 0.2312, 0.2991], ["Sc", 0.5175, 0.8108, 0.4032], ["O", 0.0176, 0.9727, 0.7486], ["O", 0.0515, 0.2708, 0.7563], ["N", 0.1347, 0.5997, 0.2445], ["O", 0.8586, 0.1607, 0.2987], ["O", 0.5096, 0.9322, 0.7408], ["O", 0.8164, 0.7091, 0.5558], ["Sc", 0.3479, 0.8459, 0.8886], ["O", 0.1618, 0.4781, 0.6587], ["O", 0.0796, 0.9432, 0.4305], ["N", 0.3124, 0.7298, 0.3389], ["Sc", 0.2478, 0.1317, 0.627], ["N", 0.3166, 0.1455, 0.813], ["Sc", 0.4527, 0.3905, 0.4094], ["Sc", 0.598, 0.6643, 0.3111], ["O", 0.8875, 0.3823, 0.7271], ["O", 0.5103, 0.0334, 0.8515], ["O", 0.696, 0.4693, 0.6737], ["Sc", 0.9229, 0.8226, 0.3674], ["N", 0.8404, 0.648, 0.4162], ["Sc", 0.1108, 0.678, 0.3175], ["O", 0.9281, 0.2619, 0.6091], ["O", 0.4851, 0.5821, 0.5937], ["Mg", 0.844, 0.7653, 0.7841], ["O", 0.1528, 0.5595, 0.7707], ["N", 0.9474, 0.7672, 0.8592], ["Sc", 0.0591, 0.6708, 0.8264], ["O", 0.4513, 0.2673, 0.6002], ["O", 0.4433, 0.0234, 0.2785], ["N", 0.2541, 0.2393, 0.4309], ["Sc", 0.2489, 0.0768, 0.485], ["Sc", 0.2714, 0.3774, 0.2461], ["O", 0.1456, 0.8725, 0.3372], ["O", 0.145, 0.3599, 0.3152], ["O", 0.4358, 0.6516, 0.722], ["O", 0.2377, 0.7775, 0.6768], ["O", 0.9908, 0.5983, 0.616], ["Sc", 0.659, 0.7621, 0.5711], ["N", 0.4461, 0.7453, 0.8422], ["N", 0.6097, 0.0227, 0.3788], ["Sc", 0.0561, 0.5775, 0.6949], ["Sc", 0.3861, 0.732, 0.2581], ["Mg", 0.4584, 0.4197, 0.5524], ["O", 0.5973, 0.1369, 0.6364], ["N", 0.6637, 0.5595, 0.8038], ["Sc", 0.4733, 0.9022, 0.5183], ["Sc", 0.4239, 0.0607, 0.7792], ["Sc", 0.7393, 0.0782, 0.608], ["Sc", 0.2496, 0.4551, 0.7281], ["Sc", 0.9591, 0.3584, 0.8025], ["N", 0.4164, 0.5692, 0.2698], ["Sc", 0.358, 0.9374, 0.353], ["Mg", 0.6139, 0.9464, 0.8188], ["Sc", 0.9934, 0.9273, 0.5565], ["H", 0.8874, 0.7623, 0.2618], ["H", 0.2475, 0.1132, 0.2491], ["H", 0.777, 0.6009, 0.2587], ["H", 0.1019, 0.6178, 0.2071], ["H", 0.8617, 0.1434, 0.8706], ["H", 0.9283, 0.798, 0.8973], ["H", 0.3797, 0.6583, 0.8656], ["H", 0.3527, 0.0772, 0.908]]}, "structure_after_r2scan": {"lattice_angstrom": [[10.97, 0.0, 0.0], [-5.485, 9.5, 0.0], [0.0, 0.0, 23.777]], "sites_fractional": [["W", 0.1253, 0.6477, 0.064], ["S", 0.7904, 0.3153, 0.9985], ["S", 0.7945, 0.3162, 0.1311], ["W", 0.2924, 0.9844, 0.0665], ["S", 0.958, 0.649, 0.9989], ["S", 0.9593, 0.6482, 0.1309], ["W", 0.1229, 0.1485, 0.0655], ["S", 0.7913, 0.8134, 0.9987], ["S", 0.7912, 0.8171, 0.1315], ["W", 0.2914, 0.4831, 0.0639], ["S", 0.9589, 0.1478, 0.9974], ["S", 0.9542, 0.1465, 0.1296], ["W", 0.4597, 0.8164, 0.0651], ["S", 0.1253, 0.4822, 0.997], ["S", 0.1238, 0.48, 0.1287], ["W", 0.4604, 0.3173, 0.0657], ["S", 0.123, 0.9816, 0.0011], ["S", 0.1235, 0.9826, 0.1323], ["W", 0.6249, 0.6494, 0.0657], ["S", 0.2921, 0.3146, 0.9991], ["S", 0.2921, 0.3172, 0.1304], ["W", 0.7911, 0.9815, 0.0634], ["S", 0.4596, 0.6501, 0.9986], ["S", 0.457, 0.6493, 0.1309], ["W", 0.6254, 0.1496, 0.0656], ["S", 0.2942, 0.8188, 0.0006], ["S", 0.2921, 0.8148, 0.1312], ["W", 0.7921, 0.4825, 0.0653], ["S", 0.4592, 0.1506, 0.0008], ["S", 0.46, 0.151, 0.1324], ["W", 0.9572, 0.8149, 0.0659], ["S", 0.626, 0.4845, 0.9997], ["S", 0.6266, 0.4836, 0.1321], ["W", 0.9587, 0.3145, 0.0635], ["S", 0.624, 0.9833, 0.9984], ["S", 0.6268, 0.9829, 0.1311], ["O", 0.4487, 0.0917, 0.5022], ["O", 0.5984, 0.8522, 0.2864], ["O", 0.7151, 0.8513, 0.7814], ["O", 0.7466, 0.8405, 0.3844], ["Mg", 0.5885, 0.214, 0.5593], ["O", 0.2169, 0.2588, 0.676], ["O", 0.8407, 0.9762, 0.57], ["Sc", 0.1879, 0.1932, 0.7705], ["N", 0.6075, 0.8172, 0.4905], ["O", 0.0582, 0.1086, 0.8405], ["Mg", 0.9366, 0.257, 0.6903], ["N", 0.9294, 0.191, 0.4442], ["O", 0.7495, 0.3588, 0.4238], ["Mg", 0.788, 0.0281, 0.4945], ["O", 0.1684, 0.6773, 0.8895], ["Sc", 0.8409, 0.6529, 0.6378], ["O", 0.9681, 0.4801, 0.3437], ["N", 0.0715, 0.9136, 0.6341], ["O", 0.5759, 0.4419, 0.3348], ["O", 0.2782, 0.9928, 0.9097], ["Sc", 0.6319, 0.8442, 0.6993], ["N", 0.0149, 0.5571, 0.4864], ["O", 0.3687, 0.8267, 0.4466], ["Sc", 0.6468, 0.0666, 0.2952], ["O", 0.0801, 0.2944, 0.2155], ["Sc", 0.1955, 0.1012, 0.3663], ["Sc", 0.8453, 0.0605, 0.3739], ["Sc", 0.1369, 0.987, 0.8517], ["N", 0.42, 0.148, 0.3838], ["Sc", 0.5285, 0.6355, 0.7952], ["Mg", 0.8982, 0.0565, 0.7851], ["Sc", 0.7717, 0.473, 0.3517], ["Sc", 0.5863, 0.1618, 0.4312], ["Mg", 0.3383, 0.7526, 0.7604], ["O", 0.1758, 0.4684, 0.4273], ["Mg", 0.6781, 0.2322, 0.8583], ["O", 0.5883, 0.2727, 0.7643], ["O", 0.609, 0.3527, 0.8867], ["Sc", 0.9624, 0.396, 0.4229], ["Sc", 0.1389, 0.2911, 0.4784], ["Mg", 0.6678, 0.6821, 0.4448], ["Mg", 0.7666, 0.5473, 0.8728], ["O", 0.4894, 0.6037, 0.3886], ["Sc", 0.4924, 0.3474, 0.8216], ["O", 0.7545, 0.7745, 0.6628], ["Sc", 0.5539, 0.2691, 0.6738], ["N", 0.5719, 0.474, 0.4813], ["O", 0.8765, 0.4698, 0.8337], ["O", 0.3532, 0.0691, 0.692], ["Sc", 0.3293, 0.613, 0.6057], ["N", 0.2034, 0.4636, 0.5445], ["Sc", 0.0023, 0.3756, 0.274], ["N", 0.1664, 0.1554, 0.5498], ["O", 0.6723, 0.093, 0.5306], ["Sc", 0.7729, 0.5091, 0.488], ["Sc", 0.1348, 0.8818, 0.7138], ["Mg", 0.042, 0.7551, 0.4616], ["O", 0.2397, 0.8606, 0.7981], ["Mg", 0.2893, 0.5288, 0.3577], ["Mg", 0.4451, 0.9497, 0.6638], ["Mg", 0.1329, 0.3051, 0.6028], ["Mg", 0.0335, 0.1448, 0.2731], ["O", 0.7653, 0.3875, 0.553], ["N", 0.959, 0.6808, 0.7335], ["O", 0.6923, 0.2875, 0.297], ["N", 0.8105, 0.1575, 0.8323], ["N", 0.2718, 0.1903, 0.2766], ["O", 0.8184, 0.0507, 0.6917], ["Mg", 0.1581, 0.7887, 0.5933], ["O", 0.3582, 0.4189, 0.79], ["Sc", 0.2248, 0.6163, 0.486], ["O", 0.5637, 0.8719, 0.6215], ["O", 0.3099, 0.7597, 0.5614], ["Sc", 0.7728, 0.4799, 0.7529], ["N", 0.8254, 0.6767, 0.2884], ["Sc", 0.9638, 0.4432, 0.5639], ["O", 0.9951, 0.0251, 0.3357], ["O", 0.1444, 0.8804, 0.5248], ["Mg", 0.9288, 0.9593, 0.6714], ["Sc", 0.4874, 0.2286, 0.3025], ["Sc", 0.5292, 0.8145, 0.4032], ["O", 0.0213, 0.9745, 0.7474], ["O", 0.0569, 0.2758, 0.7549], ["N", 0.1421, 0.6025, 0.2435], ["O", 0.8652, 0.1619, 0.2972], ["O", 0.5145, 0.9358, 0.7402], ["O", 0.8223, 0.7107, 0.555], ["Sc", 0.3426, 0.8514, 0.882], ["O", 0.1652, 0.4799, 0.6588], ["O", 0.0852, 0.9489, 0.4308], ["N", 0.3135, 0.727, 0.34], ["Sc", 0.2552, 0.1346, 0.6263], ["N", 0.3164, 0.1459, 0.8112], ["Sc", 0.4616, 0.3925, 0.4109], ["Sc", 0.603, 0.6609, 0.3116], ["O", 0.8937, 0.3864, 0.7276], ["O", 0.5138, 0.0405, 0.8503], ["O", 0.7014, 0.471, 0.6738], ["Sc", 0.9294, 0.8251, 0.3679], ["N", 0.8477, 0.6512, 0.4167], ["Sc", 0.1131, 0.6776, 0.3174], ["O", 0.9341, 0.264, 0.6089], ["O", 0.4914, 0.5853, 0.5951], ["Mg", 0.8467, 0.7681, 0.7822], ["O", 0.157, 0.562, 0.7714], ["N", 0.9473, 0.7691, 0.8586], ["Sc", 0.0585, 0.6717, 0.8263], ["O", 0.4581, 0.2715, 0.601], ["O", 0.4461, 0.021, 0.2829], ["N", 0.261, 0.2457, 0.4308], ["Sc", 0.2596, 0.0811, 0.484], ["Sc", 0.2761, 0.3764, 0.248], ["O", 0.1481, 0.8699, 0.3387], ["O", 0.1535, 0.3618, 0.3152], ["O", 0.4392, 0.6543, 0.7213], ["O", 0.2447, 0.7791, 0.6792], ["O", 0.9983, 0.6026, 0.6164], ["Sc", 0.6638, 0.7636, 0.5704], ["N", 0.4475, 0.7506, 0.8412], ["N", 0.6215, 0.0275, 0.3814], ["Sc", 0.0617, 0.5802, 0.6949], ["Sc", 0.3912, 0.735, 0.2611], ["Mg", 0.4596, 0.4219, 0.5527], ["O", 0.6044, 0.1402, 0.6369], ["N", 0.6653, 0.5617, 0.8021], ["Sc", 0.4797, 0.9064, 0.5181], ["Sc", 0.4269, 0.062, 0.7776], ["Sc", 0.7456, 0.0807, 0.6077], ["Sc", 0.2538, 0.4582, 0.7279], ["Sc", 0.9691, 0.3642, 0.8021], ["N", 0.4248, 0.5709, 0.2679], ["Sc", 0.3571, 0.9336, 0.3587], ["Mg", 0.6168, 0.9508, 0.8183], ["Sc", 0.002, 0.9325, 0.5547], ["H", 0.8979, 0.7538, 0.2627], ["H", 0.2577, 0.1073, 0.2519], ["H", 0.7791, 0.5943, 0.2605], ["H", 0.109, 0.6202, 0.2061], ["H", 0.8591, 0.1473, 0.8676], ["H", 0.9273, 0.8039, 0.8955], ["H", 0.3796, 0.6651, 0.865], ["H", 0.3613, 0.083, 0.9023]]}, "definitions": "The barrier for holes is the channel's valence edge less the insulator's, and that for electrons is the insulator's conduction edge less the channel's. By our own rule, the glass's valence edge passes over one filled level for every 20 anions, which in oxides usually puts it 0.2 to 0.7 eV under the highest, and with nitrogen can put it further. Its conduction edge passes over up to as many empty levels that are spread over fewer than ten atoms.", "run_times": ["r²SCAN and HSE06 on the channel in our DFT code, 2 runs (3 to 12 atoms): 22 to 28 s each on 16 vCPUs (AMD EPYC, Intel Xeon).", "melt, quench and vibrations of the glass with PET-MAD, 6 runs (115 atoms): 1,819 to 2,523 s each on 4 vCPUs (AMD EPYC).", "r²SCAN relaxation of the glass in our DFT code, 6 runs (115 atoms): 99 to 1,086 s each on 16 vCPUs (AMD EPYC, Intel Xeon).", "levels of the glass in our DFT code, once with HSE06 and twice with dielectric-dependent PBE0, 6 runs (115 atoms): 257 to 547 s each on 16 vCPUs (AMD EPYC).", "melt and quench of the film with PET-MAD, 16 runs (142 atoms): 1,561 to 2,789 s each on 4 vCPUs (AMD EPYC).", "relaxation of the sheet on the film with PET-MAD and D3, 16 runs (178 atoms): 333 to 704 s each on 4 vCPUs (AMD EPYC).", "r²SCAN+rVV10 relaxation of the stack in our DFT code, 16 runs (178 atoms): 73 to 138 s each on 16 vCPUs (AMD EPYC, Intel Xeon)."]}